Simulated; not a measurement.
{"formula": "Ba2Ir3CuSb4", "space_group": "P-4m2", "property": "optical response and colour of a metal", "method": {"name": "r²SCAN", "program": "dft", "known_error": "In our tests on 21 metals, its reflectance near 633 nm missed the measured one by 4 percentage points in the median, but by 19 to 28 in copper, TiN and AuAl₂, and in an earlier test by 38 in VN."}, "notes": ["The spectrum is that of independent particles, without local fields or spin–orbit coupling. The free electrons' damping isn't calculated, but taken as 0.1 eV. The transitions between bands are smeared by 0.1 eV, and their lifetimes, which would smooth peaks and dips, are left out.", "A reflectance is a flat surface's at normal incidence, and the colour is that of its mirror reflection in daylight. They and ε are means over polarisations. The film is free-standing and has that mean ε, and the sunlight is AM1.5G. The sphere is far smaller than the wavelength, and a value for a range is a mean over photon energy.", "The lowest plasmon is taken as the first energy at which ε₁ rises through zero with an ε₂ under 2, or under 5 if that zero is sharp. The strongest peak of energy loss can lie far higher. Over 8 eV ε₁ often grazes zero, so the plasmon can be many eV wide, and another zero could have counted. Its energy hasn't been tested against measurement."], "values": {"unscreened_plasma_energy_of_free_electrons_eV": 3.92, "least_unscreened_plasma_energy_over_polarisations_eV": 2.73, "polarisation_of_plasmon_and_onset": "across c", "lowest_plasmon_eV": 12.85, "interband_onset_eV": null, "reflectance_percent": {"450 nm": 34, "550 nm": 42, "633 nm": 47, "650 nm": 49}, "permittivity_at_633_nm": {"ε1": -2.3, "ε2": 10}, "interband_ε2": {"0.5 eV": 50, "0.75 eV": 42, "1 eV": 27, "1.25 eV": 20, "1.5 eV": 16, "2 eV": 9.7, "3 eV": 6.6, "5 eV": 8.3}, "plasmonic_quality_−ε1/ε2_at_633_nm": 0.23, "colour_CIELAB": {"L*": 71, "a*": 2, "b*": 10, "C*": 10}, "sunlight_absorbed_by_an_opaque_piece_percent": 45, "daylight_through_a_10_nm_film_percent": 44, "width_of_hyperbolic_range_eV": 0.0, "absorption_of_a_small_sphere_in_water_um2_per_um3": {"400 to 700 nm": 25, "700 to 1350 nm": 7.9}, "mean_interband_ε2_from_800_to_2500_nm": 30}, "structure": {"cell": {"a": 4.731, "c": 10.419}, "sites": [["Ba", "2g", 0, 0.5, 0.2463], ["Ir", "1a", 0, 0, 0], ["Ir", "2g", 0, 0.5, 0.6167], ["Cu", "1b", 0.5, 0.5, 0], ["Sb", "1c", 0.5, 0.5, 0.5], ["Sb", "1d", 0, 0, 0.5], ["Sb", "2g", 0, 0.5, 0.875]], "relaxed_in": "r²SCAN", "starting_structure": "a calculated one from the Alexandria database"}, "ground_state": {"method": "r²SCAN", "program": "dft", "energy_above_hull_meV_per_atom": 63, "magnetic_order": "none"}, "notes_on_the_results": {"notes": ["The free electrons' plasma energy is 3.92 eV (4.4 across c and 2.7 along c). The plasmon is given for light polarised across c, where the crystal conducts best. That polarisation's ε₁ first rises through zero at 2.13 eV, but with an ε₂ of 9.4 that is too damped to count as a plasmon. The lowest zero that is sharp, or has little loss, is the plasmon at 12.85 eV.", "Up to 8 eV, the mean ε₂ of the transitions between bands has a local peak of 9.6 at 5.7 eV. For light polarised across c, the ε₂ of the transitions between bands is already over 1 at 0.3 eV, the lowest energy that is looked at, so no onset is given. A clear window, in which it stays under 1 just above the plasmon, is looked for only where the plasmon lies under 5 eV.", "At 633 nm, by axis, ε is −1.2 + 9.4i across c and −4.5 + 11i along c. Depending on the polarisation, it reflects 44% across c and 54% along c, a contrast of 10 points.", "The absorption of a small sphere of it in water has no strong, clear peak between 0.5 and 5 eV. The sphere's plasmon needs ε₁ near −3.5 and a small ε₂.", "From 5.97 eV to 7.10 eV, ε₁ is negative for one polarisation and positive for another, and that is the widest of several such stretches. But to count as hyperbolic it has to be larger in size than ε₂ in both, and no such range is 0.05 eV wide. Within that stretch it comes nearest at 6.80 eV, where ε is −1.6 + 6.8i across c and 1.4 + 6.8i along c."]}, "run_times": {"this_property": ["r²SCAN single point with independent-particle optics (10 atoms, 294 k-points, 147-point k-mesh for the optics, 169 bands, k·p interpolation between the k-points): 1.7 min on 4 vCPUs (AMD EPYC)."]}}